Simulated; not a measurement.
{"formula": "BaCu2GeS4", "space_group": "P3_121", "property": "relaxed structure and formation energy", "method": {"name": "r²SCAN", "program": "dft", "known_error": "On compounds other than oxides and halides in our tests, it missed measured formation enthalpies by 0.06 eV per atom and volumes by 1.6% on average. Its competing phases and elements may have used any of our builds. Put on one zero, their energies agreed within 0.13 meV per atom in nine of ten, but about one magnetic run in fifty ended in another state."}, "notes": ["The hull is built from a list of measured and predicted phases of these elements, in the same method. Most of those were relaxed by a learned potential and then loosely by DFT, which in a few left the potential's cell as it was.", "In our tests the cohesive energies of 22 transition metals missed by 0.4 eV per atom on average, and a compound carries its elements' errors in proportion.", "A label such as S1 counts that element's sites, in the structure's order.", "The formation energy is relative to bcc Ba, fcc Cu, diamond Ge and orthorhombic S₈.", "Our list of phases has no other structure of this formula, so none was compared.", "r²SCAN puts Cu's and Ag's filled d levels too high, so such a compound's gap is typically 0.6 to 1.1 eV too narrow, and can close."], "structure": {"cell": {"a": 6.229, "c": 15.446}, "sites": [["Ba", "3a", 0.4318, 0, "1/3"], ["Cu", "6c", 0.0684, 0.4218, 0.4221], ["Ge", "3b", 0.2886, 0, "5/6"], ["S", "6c", 0.0461, 0.5306, 0.0528], ["S", "6c", 0.0944, 0.7632, 0.498]], "relaxed_in": "r²SCAN", "before_relaxation": {"source": "a measured one from the Crystallography Open Database", "space_group": "P3_1", "cell": {"a": 6.215, "c": 15.534}, "sites": [["Ba", "3a", 0, 0.4363, 0], ["Cu", "3a", 0.0746, 0.4109, 0.7561], ["Cu", "3a", 0.4083, 0.075, 0.9097], ["Ge", "3a", 0, 0.286, 0.4991], ["S", "3a", 0.0379, 0.5199, 0.3892], ["S", "3a", 0.0931, 0.7626, 0.8316], ["S", "3a", 0.3298, 0.2375, 0.5051], ["S", "3a", 0.5166, 0.037, 0.2816]]}}, "values": {"formation_energy_eV_per_atom": -0.968, "energy_above_hull_meV_per_atom": 0, "cohesive_energy_eV_per_atom": 4.16, "band_gap_eV": 1.46, "gap_is_direct": true, "least_direct_gap_eV": 1.46, "density_g_per_cm3": 4.47, "volume_Å3_per_atom": 21.63, "magnetic_order": "none", "dimensions_of_bonding": 3, "is_polar": false, "nearest_neighbours_Å": {"Ge–S": 2.24, "Cu–S": 2.33, "Ba–S": 3.16}, "neighbours": {"Ba": "8 S at 3.16 to 3.25 Å", "Cu": "4 S (2 at 2.33, 1 at 2.36 and 1 at 2.39 Å) [CuS₄, with angles of 96 to 130°]", "Ge": "4 S at 2.24 Å [GeS₄ tetrahedron, angles 105 to 116°]", "S1": "1 Ge at 2.24 Å, 2 Cu at 2.33 and 2.39 Å and 2 Ba at 3.21 and 3.25 Å", "S2": "1 Ge at 2.24 Å, 2 Cu at 2.33 and 2.36 Å and 2 Ba at 3.16 and 3.19 Å"}, "shortest_distances_of_other_pairs_Å": {"Ba–Cu": 3.44, "Cu–Ge": 3.68}, "lowest_mixture_of_other_formulas": [{"formula": "Cu3GeS4", "space_group": "I-42m", "share_of_atoms": 0.5, "formation_energy_eV_per_atom": -0.429, "structure_is_from": "Alexandria"}, {"formula": "Ba2GeS4", "space_group": "P2_1/m", "share_of_atoms": 0.438, "formation_energy_eV_per_atom": -1.717, "structure_is_by_analogy": true}, {"formula": "Cu", "share_of_atoms": 0.062}], "energy_above_that_mixture_meV_per_atom": -3}, "measured": ["Measured at an unlisted temperature, in space group P3_1: a = 6.215 Å and c = 15.534 Å (Zeitschrift für Naturforschung B 34, 386, 1979; COD 7221250). The relaxed volume is 0.1% smaller. The relaxed crystal is more symmetric than the measured one: its cell's shape differs by strains of up to 0.5%, and its atoms are displaced by up to 0.12 Å.", "Measured: band gap 2.49 eV (UV-vis diffuse reflectance).", "Measured: band gap 2.47 eV (powder).", "Measured on Cu2BaGeS4 (trigonal): density 4.473 g/cm³ (calculated from X-ray cell).", "Measured on Cu2BaGeS4 (trigonal): density 4.43 g/cm³ (calculated from X-ray cell).", "Measured on BaCu2GeS4 (P31): volume 21.65 Å³/atom (diffraction)."], "notes_on_the_results": {"notes": ["DFT reaches this structure both by itself and after a learned potential has taken the relaxation's first steps. No distortion of lower symmetry was looked for, except any that an order of spins or orbitals brings, so the crystal may be unstable against one.", "The crystal's relaxation began in space group P3_1 with 24 atoms in the primitive cell, and ended within 0.03 Å of the higher symmetry of space group P3_121.", "Through its 8 S, Ba shares faces with 2 Cu, edges with 4 Cu and 2 Ge, and corners with 8 Ba, 2 Cu and 4 Ge. Through its 4 S, Cu shares a face with 1 Ba, edges with 2 Ba, and corners with 1 Ba, 4 Cu (Cu–S–Cu 127 to 130°) and 4 Ge. Through its 4 S, Ge shares edges with 2 Ba, and corners with 4 Ba and 8 Cu.", "The Ba₂GeS₄ in the mixture lies 19 meV per atom below a measured form, which is in space group Pnma (COD 1538526).", "The relaxed crystal is itself among the listed phases, one from the Materials Project, and the Materials Project or the COD lists a sample in its space group.", "No moments survive from a start with parallel spins.", "The band gap is direct, at Γ."]}, "run_times": {"relaxation_and_ground_state": ["The learned potential PET-MAD, first guess at the structure, which DFT may not use (24 atoms): 11 s on 4 vCPUs (Intel Xeon).", "r²SCAN single point, 2 runs (24 atoms, 32 k-points, spin-polarised): 11 to 16 s each on 16 vCPUs (AMD EPYC).", "r²SCAN single point (24 atoms, 72 k-points): 27 s on 4 vCPUs (AMD EPYC).", "r²SCAN relaxation, 2 runs (24 atoms): 9 s (12 k-points, 4 steps) and 16 s (32 k-points, 7 steps) on 16 vCPUs (AMD EPYC).", "r²SCAN single point with band energies, 2 runs (24 atoms, 36 k-points): 14 s (bands at 12 k-points) and 21 s (bands at 33 k-points) on 16 vCPUs (AMD EPYC).", "r²SCAN single point with band energies (24 atoms, 36 k-points, bands at 7 k-points): 26 s on 4 vCPUs (AMD EPYC).", "Together these used 27 vCPU-minutes."]}}